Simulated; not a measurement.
{"step": "cyclo[C(CH2)CCHCHCH]* → cyclo[C(CH2)CCCHCH]* + H*", "face": "D0₂₃-ZrAl₃(110)", "about": "Part of a network of reactions for the thermal atomic layer deposition of ZrAl3 on itself. The slab was cut from the crystal at rev-vdW-DF2's lattice (a = 4.007, c = 17.296 Å), and is 8.6 Å thick, with its lowest 57% of atoms held and Al outermost. In rev-vdW-DF2 it had the lowest surface energy of 26 endings of 5 low-index faces that aren't polar, each in its smallest cell, at chemical potentials midway between those of the film's equilibria with its two neighbouring solids. In rev-vdW-DF2's tests of this slab with Cl, CO and an adatom, a finer k-mesh than the energies' moved an energy of adsorption by up to 0.03 eV (1.9%), a wider cell (where the site was the same) by 0.01 eV (0.7%), and more held layers by 0.05 eV (3.6%), where the percentages are of those energies' mean size. The film is taken to be this form of the crystal, though it may grow in another, or be amorphous.", "method": "Plane-wave PAW DFT in our DFT code. rev-vdW-DF2 made the structures and vibrations, from starts that learned potentials proposed, and r²SCAN+rVV10, optB88-vdW and RPBE are single points on those structures. optB88-vdW is close kin to rev-vdW-DF2, so their agreement shows little, and RPBE has no dispersion, so it binds large fragments too weakly. A star marks what is adsorbed. Each fragment is alone in its cell on a clean face, where a film that grows is crowded and rough. Energies are electronic, with no zero-point energy unless they say so. The slab is Al66Zr18, with its lowest 48 atoms held, in a cell of 1.47 nm² by 25 Å, with a dipole correction. Its k-mesh is 2×2 shifted for structures and 3×3 shifted for energies, which are extrapolated from a Gaussian smearing of 0.2 eV. Each energy had a search for lower electronic states. rev-vdW-DF2's also tested for a magnet, and the other methods have spin only where it found one. Wavenumbers are with the slab held still, so by the reduced mass the stretch of a bond to one of its atoms is too low, by up to about half where that atom is much the lighter. Reactants and products are each at their lowest found, and apart, from runs that aren't among those timed here. Atoms count as bonded within 1.22 times the sum of their covalent radii plus 0.1 Å, and hollows of different stacking aren't told apart.", "search": "The learned potential PET-MAD began 18 scans and 40 guesses with the bonds half made, and refined the lowest, which it also tried at 24 other places. Another learned potential climbed from 32 copies of the lowest tops. DFT tried 4 of the lowest paths, and a lower one may exist. Moves between sites and conformers are taken to be faster than the step. One calculator jumped between all these structures, which is the likely cause of any warning on its trajectory's energy.", "known_errors": ["Against 15 barriers of small molecules on Ru, Rh, Ir and NiAl, derived from measurements (three are those of functionals that match molecular beams, one of them RPBE), the mean absolute error was 0.41 eV (46% of the mean size) in rev-vdW-DF2, 0.50 (55%) in r²SCAN+rVV10, 0.35 (39%) in optB88-vdW and 0.16 (18%) in RPBE. On average rev-vdW-DF2 put the 7 from the gas 0.56 eV (77%) too low, the 5 splittings on the surface 0.29 eV (31%) too low and the 3 recombinations 0.28 eV (22%) too high. In rev-vdW-DF2, 29 differences between them of over 0.2 eV (0.87 on average) were 58% off, and 86% had the right sign. So rev-vdW-DF2 missed our pass mark (0.2 eV and 25%, with differences under 50% off and 85% right in sign). RPBE met it. Trends between faces are barely tested. No measured case had a halogen, a precursor or a large ligand, or was on Mo or a silicide.", "A random 162 steps were searched again on PET-MAD alone, about three times as hard and from another seed. In rev-vdW-DF2 its top was over 0.1 eV lower (about 14% of a typical barrier) in 24, and that much higher in 11. Only 10 of the lower ones were converged saddles that lead to the products, and those were at most 0.5 eV lower.", "As a test of the program alone, VASP made r²SCAN+rVV10 single points on the same structures for 1099 steps of smaller fragments without spin. Its barriers differed from our DFT code's by a mean 0.004 eV (0.6% of their mean size), and by at most 0.03."], "outcome": "The top is a saddle that was converged on DFT's forces, with a negative curvature along its mode. DFT relaxations from its two sides gave the structures before and after it. Those could stop at 0.05 eV/Å, so either may be a shelf and no true minimum.", "top_above_the_reactants_eV": {"rev-vdW-DF2": 1.2, "r²SCAN+rVV10": 1.25, "optB88-vdW": 1.29, "RPBE": 1.34, "range": "0.14 eV, 11% of their mean size (0.09 eV without RPBE)"}, "reaction_energy_eV": {"rev-vdW-DF2": -0.23, "r²SCAN+rVV10": -0.24, "optB88-vdW": -0.2, "RPBE": -0.11, "range": "0.13 eV, 67% of their mean size (0.04 eV without RPBE)", "signs": "agree"}, "rates": {"about": "By transition-state theory, at kT/h over the highest in free energy of the top and the two sides, with no tunnelling, diffusion or count of equivalent paths. Where two fragments meet, a constant is per site, and is to be multiplied by both coverages. The adsorbate's atoms vibrate harmonically on a rigid slab, with imaginary modes and those under 50 cm⁻¹ raised to that, which understates the entropy of what is loosely bound.", "°C": [200, 300, 400], "forward": {"rev-vdW-DF2_zero_point_change_to_the_top_eV": -0.19, "rev-vdW-DF2_prefactor_over_the_top_at_300_°C_per_s": "4.5e+12", "log10_rate_constant_per_s": {"rev-vdW-DF2": [1.9, 3.8, 5.2], "r²SCAN+rVV10": [1.3, 3.4, 4.8], "optB88-vdW": [0.9, 3.0, 4.5], "RPBE": [0.4, 2.6, 4.1], "range": [1.5, 1.2, 1.1], "range_without_RPBE": [1.0, 0.8, 0.7]}}, "backward": {"rev-vdW-DF2_zero_point_change_to_the_top_eV": -0.04, "rev-vdW-DF2_prefactor_over_the_top_at_300_°C_per_s": "1.2e+13", "log10_rate_constant_per_s": {"rev-vdW-DF2": [-1.7, 0.9, 2.8], "r²SCAN+rVV10": [-2.4, 0.3, 2.3], "optB88-vdW": [-2.3, 0.4, 2.3], "RPBE": [-2.0, 0.7, 2.6], "range": [0.7, 0.6, 0.5], "range_without_RPBE": [0.7, 0.6, 0.5]}}}, "in_rev-vdW-DF2": {"apart": {"cyclo[C(CH2)CCHCHCH]*": "C to 1 Al (×2); C to 1 Al and 1 Zr", "cyclo[C(CH2)CCCHCH]*": "C to 1 Al (×3); C to 1 Al and 1 Zr; C to 2 Al and 1 Zr", "H*": "H to 2 Al"}, "along_the_path": {"before": {"eV_against_the_top_on_the_structures_mesh": -0.86, "parting_C6–H7_Å": 1.11, "bonded": "C to 1 Al (×2); C to 1 Al and 1 Zr (×2)"}, "top": {"eV_against_the_top_on_the_structures_mesh": 0.0, "parting_C6–H7_Å": 1.71, "bonded": "C to 1 Al (×3); C to 1 Al and 1 Zr (×2); H to 1 Al"}, "after": {"eV_against_the_top_on_the_structures_mesh": -1.13, "parting_C6–H7_Å": 2.96, "bonded": "C to 1 Al (×3); C to 1 Al and 1 Zr; C to 2 Al and 1 Zr; H to 2 Al"}}, "at_the_top": {"bonds_to_the_slab_Å": {"C1–Al(s)": [2.05], "C4–Al(s)": [2.52], "C5–Al(s)": [2.04], "C5–Zr(s)": [2.51], "C6–Al(s)": [2.05], "C6–Zr(s)": [2.49], "H7–Al(s)": [1.73], "C8–Al(s)": [2.26]}, "own_bonds_Å": {"C1–C4": 1.46, "C4–C5": 1.46, "C5–C6": 1.44, "C6–C8": 1.49, "C4–C10": 1.4, "C8–C10": 1.42}, "bader_charge_e": -2.94, "bader_charges_e": {"C1": -0.56, "C4": -0.06, "C5": -0.87, "C6": -0.73, "C8": -0.39, "C10": -0.04}, "work_function_eV": {"clean": 4.21, "with_it": 4.2}, "d_band_centre_of_the_bonded_atoms_when_clean_eV": 1.24, "largest_move_of_a_slab_atom_Å": 0.37, "wavenumbers_cm-1": "1169i 131 137 191 237 280 316 365 445 543 604 623 629 666 681 781 820 900 953 971 997 1028 1160 1226 1230 1325 1383 1422 1433 2962 3037 3039 3100", "structure_Å": "C1 0.00 0.00 1.92; H2 0.06 -1.09 2.00; H3 0.70 0.49 2.60; C4 -1.35 0.56 1.88; C5 -2.33 0.08 0.92; C6 -3.42 1.02 0.94; H7 -4.97 0.36 1.25; C8 -3.06 2.09 1.90; H9 -3.81 2.70 2.42; C10 -1.82 1.74 2.48; H11 -1.28 2.32 3.23; Al(s) 0.27 0.50 -0.05; Zr(s) -2.61 0.96 -1.41; Al(s) -2.16 -1.65 -0.14; Al(s) -5.15 1.44 -0.09; Al(s) -3.02 3.49 0.12"}}, "run_times": ["a search for a fragment's poses with the learned potential PET-MAD (95 atoms): 789 s on 16 vCPUs (AMD EPYC).", "a search for a step's saddles with the learned potential PET-MAD (95 atoms): 1,563 s on 16 vCPUs (AMD EPYC).", "rev-vdW-DF2 search for a saddle and its ends in our DFT code, with the learned potential PET-MAD choosing the steps, 2 runs (95 atoms): 569 to 578 s each on 16 vCPUs (AMD EPYC, Intel Xeon).", "rev-vdW-DF2 relaxation of a slab in our DFT code (84 atoms): 34 s on 16 vCPUs (Intel Xeon).", "rev-vdW-DF2 single point on a slab in our DFT code, with a search for lower electronic states, 3 runs (84 to 95 atoms): 63 to 273 s each on 16 vCPUs (AMD EPYC, Intel Xeon).", "r²SCAN+rVV10 single point on a slab in our DFT code, with a search for lower electronic states, 2 runs (84 to 95 atoms): 99 to 542 s each on 16 vCPUs (AMD EPYC, Intel Xeon).", "optB88-vdW single point on a slab in our DFT code, with a search for lower electronic states, 2 runs (84 to 95 atoms): 56 to 142 s each on 16 vCPUs (AMD EPYC, Intel Xeon).", "RPBE single point on a slab in our DFT code, with a search for lower electronic states, 2 runs (84 to 95 atoms): 31 to 115 s each on 16 vCPUs (AMD EPYC, Intel Xeon).", "searches for saddles and their ends with a learned potential, and not DFT (95 atoms): 14 s on one shared H100.", "rev-vdW-DF2 force constants of an adsorbate by finite differences in our DFT code, 2 runs (95 atoms): 364 to 527 s each on 16 vCPUs (AMD EPYC)."]}